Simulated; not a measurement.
{"material": "amorphous SiO₂/largely crystalline HfO₂ with an oxide layer of Nd", "family": "dipole layers between amorphous silica and largely crystalline hafnia", "design": {"dopant": "Nd", "codopant": null, "share": 50}, "added_cations_1e14_per_cm2": {"Nd": 7.26}, "method": "Learned potentials made this structure. NEP89 quenched the two films, and PET-MAD relaxed them, and then, with every mass set to 25 u, melted the middle of the stack at 5000 K, held it at 3200 K for 4.5 ps, cooled it to 1400 K in 9 ps and then to 100 K, and relaxed it. r²SCAN in our DFT code at 500 eV (PAW, Γ point, dipole correction) then relaxed it for up to 12 steps, towards 0.12 eV/Å. Atoms tagged 0 stayed where the potentials put them, and those tagged 2 moved as one body. The undoped stacks' and crystalline oxides' values were calculated beforehand in our DFT code, with the same PAW files. A threshold shift is the vacuum step of a blank, which is the same stack with a layer of HfO₂, less this stack's. The learned potential is poor for open 4f shells, so it melted La in place of Nd, and only the DFT relaxation tells the two apart. There Nd is trivalent, with its 4f electrons held in the core, so their levels are left out of the gap.", "check_against_measurements": "This method missed its check: for six elements, differences between mean shifts were 0.32 V off, where 0.25 was allowed and predicting no change gives 0.44. That supports a large change's direction, and not its size. The other quantities are unchecked. No measured shift was compared for Nd.", "limits": "There is no silicon channel, gate metal or fixed charge, and the layer was put at the interface by hand. The potentials have no explicit long-range electrostatics. PET-MAD's energies favour large dipoles more than r²SCAN's do, so it probably exaggerates differences between layers. The slab's free faces can set its gap. The melt's height is fixed by an assumed volume for each oxide, which the added thickness mostly repeats.", "note": "This is one small glass. Its step scatters from glass to glass by 0.6 to 1.2 V, depending on the layer, so only the mean of many is a prediction. A state's shares are as our DFT code divides it among the atoms, and another division would give other shares.", "caution": "Some of these results are doubtful; see the notes after them.", "zero_of_the_shifts": "The blank only adds HfO₂ to HfO₂, which should shift nothing, yet its vacuum step lies 0.26 ± 0.05 V from that of the stack with no layer, for an unknown cause. So the zero of these shifts is unsure by about that much, and those from the blank were mostly more negative than the measured ones.", "threshold_shift_of_all_cells_V": {"mean": -0.508, "standard_error": 0.069, "cells": 127, "mean_from_the_stack_with_no_layer": -0.242}, "r2SCAN": {"vacuum_step_hafnia_less_silica_eV": -1.809, "slab_gap_eV": 3.367, "highest_filled_state_shares": {"O": 0.94, "Si": 0.04, "Hf": 0.0, "Nd": 0.02}, "lowest_empty_state_shares": {"O": 0.4, "Si": 0.0, "Hf": 0.6, "Nd": 0.0}, "threshold_shift_V": 0.843, "largest_force_left_eV_per_angstrom": 0.079, "dopants": {"Nd": {"effective_coordination_number": 5.16, "oxygen_bond_angstrom": 2.405, "share_of_its_oxygens_on_Si": 0.53, "share_of_its_oxygens_on_Hf": 0.57}}, "Si_O_Si_bridges": 41, "oxygens_on_one_Si": 14, "O_O_bonds": 0}, "HSE06_on_that_structure": {"vacuum_step_hafnia_less_silica_eV": -1.991, "slab_gap_eV": 4.387}, "structure_from_the_learned_potentials": {"cell_angstrom": [10.5, 10.5, 29.0], "elements": "O Si Si Si O O O Si O O O O O O O Si O O Si Si O O Si O O Si O O Si O Si O Si O Si O O O Si O O O O O Si Si O O O Si O O O O Si O O Si O O O O O Si O Si O Si Si Si O O O O Hf O O O Hf Hf O Hf O Hf Hf O O Hf O O O O Hf O O O O Hf Hf O O O Hf O O Hf O O O O Hf O Hf Hf O O Hf Hf Hf O O O O O O O O O Hf O O Hf Hf Hf Hf O O O O Hf O O O O Nd O O Nd O O O O Nd O Nd O Nd Nd O Nd O O O Nd", "tags": "00010101100101010011101101110001011110000001000010010101011110101100010112121211111222221212111212222222112122211212121121221211112122121122211111111111111111111111", "positions_angstrom": [[7.743, 0.365, 5.35], [9.655, 6.299, 7.969], [7.18, 1.645, 6.225], [7.257, 7.848, 14.949], [1.966, 5.513, 5.552], [2.71, 4.126, 9.427], [10.245, 7.582, 7.184], [1.717, 1.966, 12.386], [1.333, 1.073, 11.077], [6.762, 8.245, 5.155], [7.498, 1.3, 7.803], [9.388, 1.117, 9.923], [8.402, 5.485, 7.318], [1.388, 8.662, 12.754], [0.429, 5.288, 7.89], [8.768, 10.36, 10.697], [3.124, 0.401, 6.576], [3.268, 7.054, 7.314], [9.583, 5.917, 11.029], [1.478, 4.086, 10.458], [8.311, 6.611, 14.877], [9.973, 4.476, 5.598], [3.019, 8.313, 9.604], [3.727, 9.083, 10.806], [5.882, 6.712, 7.143], [7.07, 8.444, 17.629], [10.01, 7.202, 12.002], [7.419, 9.976, 9.856], [1.796, 0.036, 7.446], [5.55, 1.588, 6.025], [4.544, 6.226, 7.901], [9.286, 6.532, 9.528], [3.195, 3.532, 7.993], [5.719, 7.444, 15.134], [0.187, 3.382, 14.487], [7.49, 8.749, 13.605], [1.405, 3.088, 15.585], [1.057, 1.199, 8.341], [6.973, 10.341, 8.352], [4.412, 6.795, 5.016], [4.245, 4.676, 7.518], [9.366, 8.758, 5.164], [4.045, 2.17, 8.101], [1.603, 7.707, 10.26], [7.913, 9.271, 5.744], [8.308, 4.665, 5.921], [7.144, 5.593, 5.117], [2.264, 9.379, 8.492], [0.392, 2.302, 13.272], [2.872, 6.86, 5.736], [5.365, 10.351, 7.994], [4.196, 7.014, 9.359], [7.734, 9.245, 7.393], [2.188, 3.459, 11.819], [6.051, 6.814, 5.531], [0.348, 3.13, 9.855], [7.751, 3.126, 5.895], [7.119, 10.294, 13.22], [8.278, 0.239, 12.185], [10.022, 9.343, 10.729], [5.603, 10.385, 12.665], [1.903, 3.441, 6.981], [8.393, 5.137, 11.718], [0.908, 4.65, 6.458], [0.62, 5.318, 10.965], [0.599, 8.312, 11.384], [0.64, 10.018, 6.475], [0.274, 8.526, 5.984], [4.538, 0.976, 7.143], [0.425, 1.538, 9.776], [1.712, 7.989, 5.346], [2.874, 1.472, 13.366], [7.372, 6.866, 17.791], [2.191, 5.837, 22.163], [7.03, 2.279, 19.567], [10.164, 2.342, 21.956], [5.48, 8.774, 17.818], [2.192, 9.337, 22.166], [3.544, 2.18, 20.09], [3.778, 5.849, 20.02], [2.535, 6.912, 14.834], [0.036, 5.926, 19.547], [0.057, 9.535, 18.587], [3.658, 9.336, 23.563], [6.322, 0.593, 22.461], [7.437, 2.344, 22.164], [4.909, 5.842, 21.979], [6.322, 7.591, 22.462], [3.457, 4.568, 16.598], [4.952, 0.59, 23.936], [0.5, 4.931, 14.086], [7.768, 4.093, 23.98], [9.273, 9.278, 19.944], [10.296, 2.78, 17.756], [0.608, 4.097, 20.295], [7.434, 9.343, 22.166], [8.773, 4.874, 19.143], [3.657, 2.336, 23.563], [8.914, 2.341, 23.544], [10.206, 7.592, 23.911], [7.766, 0.594, 23.979], [10.163, 5.84, 21.956], [3.656, 5.836, 23.561], [4.909, 9.342, 21.98], [5.24, 5.569, 18.724], [1.985, 9.267, 19.365], [2.509, 7.586, 23.979], [6.189, 0.584, 20.366], [2.51, 4.086, 23.979], [4.953, 7.588, 23.936], [1.078, 0.586, 22.444], [3.409, 4.038, 20.637], [1.595, 4.07, 17.436], [1.077, 4.086, 22.441], [3.608, 7.955, 19.789], [2.509, 0.586, 23.984], [5.173, 3.466, 16.988], [8.914, 5.84, 23.544], [0.091, 2.237, 19.646], [4.66, 5.979, 12.955], [10.208, 4.088, 23.912], [2.494, 9.058, 17.467], [10.205, 0.591, 23.912], [4.953, 4.09, 23.937], [6.23, 7.635, 20.408], [4.91, 2.343, 21.98], [3.586, 0.078, 19.713], [8.917, 7.307, 19.94], [5.192, 9.329, 19.798], [0.969, 7.681, 20.314], [2.192, 2.335, 22.165], [7.179, 5.969, 19.667], [1.077, 7.587, 22.441], [8.913, 9.341, 23.544], [4.858, 1.262, 14.076], [7.436, 5.842, 22.164], [0.165, 5.566, 17.44], [8.824, 1.247, 19.701], [7.767, 7.591, 23.978], [6.322, 4.092, 22.462], [10.162, 9.341, 21.956], [7.221, 2.716, 17.626], [1.128, 0.614, 20.346], [7.692, 8.894, 16.186], [6.656, 4.939, 13.364], [6.311, 4.501, 15.77], [5.027, 2.49, 18.855], [8.827, 0.936, 16.28], [2.202, 5.668, 18.798], [4.48, 1.94, 15.97], [3.851, 9.984, 14.771], [6.644, 4.074, 20.407], [2.194, 0.438, 15.972], [7.009, 0.795, 14.51], [3.881, 7.252, 16.714], [2.171, 2.5, 18.638], [3.193, 4.648, 13.943], [0.321, 7.268, 14.39], [5.126, 3.163, 13.463], [3.956, 8.412, 12.955], [7.673, 9.472, 18.722], [0.044, 10.413, 15.533], [9.218, 3.125, 15.105], [8.506, 4.726, 16.737]]}, "structure_after_r2SCAN": {"cell_angstrom": [10.5, 10.5, 29.0], "elements": "O Si Si Si O O O Si O O O O O O O Si O O Si Si O O Si O O Si O O Si O Si O Si O Si O O O Si O O O O O Si Si O O O Si O O O O Si O O Si O O O O O Si O Si O Si Si Si O O O O Hf O O O Hf Hf O Hf O Hf Hf O O Hf O O O O Hf O O O O Hf Hf O O O Hf O O Hf O O O O Hf O Hf Hf O O Hf Hf Hf O O O O O O O O O Hf O O Hf Hf Hf Hf O O O O Hf O O O O Nd O O Nd O O O O Nd O Nd O Nd Nd O Nd O O O Nd", "tags": "00010101100101010011101101110001011110000001000010010101011110101100010112121211111222221212111212222222112122211212121121221211112122121122211111111111111111111111", "positions_angstrom": [[7.743, 0.365, 5.35], [9.655, 6.299, 7.969], [7.18, 1.645, 6.225], [7.313, 7.888, 14.78], [1.966, 5.513, 5.552], [2.704, 4.149, 9.41], [10.245, 7.582, 7.184], [1.71, 1.979, 12.314], [1.351, 1.071, 11.019], [6.762, 8.245, 5.155], [7.498, 1.3, 7.803], [9.381, 1.125, 9.853], [8.402, 5.485, 7.318], [1.417, 8.679, 12.698], [0.429, 5.288, 7.89], [8.785, 10.373, 10.649], [3.124, 0.401, 6.576], [3.268, 7.054, 7.314], [9.573, 5.937, 11.022], [1.463, 4.104, 10.428], [8.375, 6.653, 14.756], [9.973, 4.476, 5.598], [3.032, 8.313, 9.587], [3.735, 9.095, 10.774], [5.882, 6.712, 7.143], [7.034, 8.497, 17.398], [10.028, 7.229, 11.971], [7.423, 9.962, 9.848], [1.796, 0.036, 7.446], [5.55, 1.588, 6.025], [4.544, 6.226, 7.901], [9.278, 6.546, 9.52], [3.195, 3.532, 7.993], [5.768, 7.484, 14.941], [0.186, 3.437, 14.308], [7.564, 8.788, 13.448], [1.423, 3.089, 15.372], [1.057, 1.199, 8.341], [6.973, 10.341, 8.352], [4.412, 6.795, 5.016], [4.245, 4.676, 7.518], [9.366, 8.758, 5.164], [4.045, 2.17, 8.101], [1.614, 7.69, 10.224], [7.913, 9.271, 5.744], [8.308, 4.665, 5.921], [7.144, 5.593, 5.117], [2.264, 9.379, 8.492], [0.338, 2.358, 13.095], [2.872, 6.86, 5.736], [5.365, 10.351, 7.994], [4.208, 7.008, 9.35], [7.734, 9.245, 7.393], [2.214, 3.472, 11.773], [6.051, 6.814, 5.531], [0.335, 3.142, 9.837], [7.751, 3.126, 5.895], [7.15, 10.335, 13.119], [8.317, 0.329, 12.12], [10.043, 9.36, 10.683], [5.632, 10.4, 12.569], [1.903, 3.441, 6.981], [8.375, 5.174, 11.71], [0.908, 4.65, 6.458], [0.606, 5.328, 10.945], [0.62, 8.331, 11.334], [0.64, 10.018, 6.475], [0.274, 8.526, 5.984], [4.538, 0.976, 7.143], [0.416, 1.552, 9.752], [1.712, 7.989, 5.346], [2.828, 1.468, 13.327], [7.353, 6.918, 17.547], [2.163, 5.905, 21.885], [7.004, 2.356, 19.302], [10.136, 2.41, 21.679], [5.439, 8.815, 17.541], [2.164, 9.406, 21.888], [3.529, 2.243, 19.812], [3.764, 5.91, 19.736], [2.581, 6.944, 14.649], [0.013, 5.998, 19.251], [-0.007, 9.567, 18.344], [3.629, 9.404, 23.286], [6.294, 0.662, 22.184], [7.409, 2.413, 21.886], [4.881, 5.911, 21.702], [6.294, 7.66, 22.184], [3.445, 4.644, 16.307], [4.924, 0.658, 23.658], [0.541, 4.983, 13.944], [7.74, 4.162, 23.702], [9.217, 9.349, 19.7], [10.252, 2.869, 17.503], [0.585, 4.172, 20.01], [7.406, 9.411, 21.889], [8.754, 4.942, 18.876], [3.629, 2.404, 23.286], [8.886, 2.41, 23.266], [10.178, 7.66, 23.633], [7.738, 0.663, 23.701], [10.135, 5.909, 21.679], [3.628, 5.905, 23.284], [4.881, 9.41, 21.702], [5.198, 5.605, 18.417], [1.955, 9.318, 19.083], [2.481, 7.654, 23.702], [6.147, 0.664, 20.098], [2.481, 4.155, 23.702], [4.925, 7.656, 23.659], [1.049, 0.655, 22.167], [3.366, 4.105, 20.372], [1.586, 4.142, 17.171], [1.049, 4.155, 22.164], [3.58, 8.017, 19.518], [2.481, 0.654, 23.707], [5.172, 3.567, 16.746], [8.886, 5.909, 23.266], [0.068, 2.307, 19.371], [4.622, 6.058, 12.792], [10.18, 4.156, 23.634], [2.454, 9.104, 17.201], [10.177, 0.66, 23.634], [4.925, 4.158, 23.66], [6.172, 7.677, 20.14], [4.882, 2.412, 21.703], [3.558, 0.141, 19.414], [8.893, 7.37, 19.696], [5.172, 9.4, 19.516], [0.958, 7.726, 20.05], [2.164, 2.404, 21.888], [7.163, 6.036, 19.4], [1.049, 7.656, 22.164], [8.885, 9.409, 23.266], [4.856, 1.283, 13.942], [7.408, 5.91, 21.887], [0.146, 5.638, 17.141], [8.796, 1.312, 19.417], [7.739, 7.659, 23.701], [6.294, 4.16, 22.185], [10.134, 9.41, 21.679], [7.223, 2.811, 17.382], [1.102, 0.681, 20.071], [7.724, 8.969, 16.003], [6.562, 4.998, 13.212], [6.337, 4.58, 15.545], [5.013, 2.578, 18.606], [8.846, 1.062, 16.052], [2.202, 5.743, 18.505], [4.467, 1.985, 15.823], [3.886, 10.003, 14.648], [6.62, 4.146, 20.141], [2.22, 0.531, 15.761], [7.039, 0.835, 14.412], [3.875, 7.318, 16.487], [2.147, 2.558, 18.364], [3.157, 4.71, 13.785], [0.34, 7.284, 14.28], [5.068, 3.206, 13.35], [3.96, 8.412, 12.902], [7.558, 9.504, 18.555], [0.09, 10.545, 15.345], [9.22, 3.199, 14.937], [8.494, 4.774, 16.516]]}, "notes_on_the_results": {"known_limit": "Where our DFT code holds a lanthanide's 4f shell in the core, it uses pslibrary's PAW files with an added f projector. That projector was set by agreement with VASP, so a repeat in VASP isn't wholly independent. "}, "run_times": ["melt and quench of 2 cells with the learned potential PET-MAD, 64 runs (164 atoms): 2,869 to 5,592 s each on 4 vCPUs (AMD EPYC, Intel Xeon).", "r²SCAN relaxation in our DFT code, 127 runs (164 atoms): 146 to 1,504 s each on 16 vCPUs (AMD EPYC, Intel Xeon).", "HSE06 single point in our DFT code, 4 runs (164 atoms): 504 to 680 s each on 16 vCPUs (AMD EPYC, Intel Xeon)."]}